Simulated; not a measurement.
{"formula": "Y2AgAl", "space_group": "P4/mmm", "property": "optical response and colour of a metal", "method": {"name": "r²SCAN", "program": "dft", "known_error": "In our tests on 21 metals, its reflectance near 633 nm missed the measured one by 4 percentage points in the median, but by 19 to 28 in copper, TiN and AuAl₂, and in an earlier test by 38 in VN."}, "notes": ["The spectrum is that of independent particles, without local fields or spin–orbit coupling. The free electrons' damping isn't calculated, but taken as 0.1 eV. The transitions between bands are smeared by 0.1 eV, and their lifetimes, which would smooth peaks and dips, are left out.", "A reflectance is a flat surface's at normal incidence, and the colour is that of its mirror reflection in daylight. They and ε are means over polarisations. The film is free-standing and has that mean ε, and the sunlight is AM1.5G. The sphere is far smaller than the wavelength, and a value for a range is a mean over photon energy.", "r²SCAN puts the filled d bands of Ag too high, so any transitions from them begin too low, in a true metal by some tenths of an eV.", "The lowest plasmon is taken as the first energy at which ε₁ rises through zero with an ε₂ under 2, or under 5 if that zero is sharp. The strongest peak of energy loss can lie far higher. Over 8 eV ε₁ often grazes zero, so the plasmon can be many eV wide, and another zero could have counted. Its energy hasn't been tested against measurement."], "caution": "The crystal's structure or ground state is in some doubt; see the notes after the results.", "structure": {"cell": {"a": 5.162, "c": 3.604}, "sites": [["Y", "2e", 0, 0.5, 0.5], ["Ag", "1a", 0, 0, 0], ["Al", "1c", 0.5, 0.5, 0]], "relaxed_in": "r²SCAN", "starting_structure": "a calculated one from the Alexandria database"}, "values": {"unscreened_plasma_energy_of_free_electrons_eV": 4.23, "least_unscreened_plasma_energy_over_polarisations_eV": 4.12, "polarisation_of_plasmon_and_onset": "none, as they are those of the mean ε", "lowest_plasmon_eV": 12.2, "interband_onset_eV": null, "reflectance_percent": {"450 nm": 44, "550 nm": 49, "633 nm": 52, "650 nm": 52}, "permittivity_at_633_nm": {"ε1": -0.71, "ε2": 17}, "interband_ε2": {"0.5 eV": 13, "0.75 eV": 11, "1 eV": 14, "1.25 eV": 20, "1.5 eV": 21, "2 eV": 16, "3 eV": 12, "5 eV": 4.3}, "plasmonic_quality_−ε1/ε2_at_633_nm": 0.04, "colour_CIELAB": {"L*": 75, "a*": 1, "b*": 5, "C*": 5}, "sunlight_absorbed_by_an_opaque_piece_percent": 48, "daylight_through_a_10_nm_film_percent": 31, "width_of_hyperbolic_range_eV": 0.0, "absorption_of_a_small_sphere_in_water_um2_per_um3": {"400 to 700 nm": 19, "700 to 1350 nm": 6.6}, "mean_interband_ε2_from_800_to_2500_nm": 16}, "ground_state": {"method": "r²SCAN", "program": "dft", "energy_above_hull_meV_per_atom": 25, "magnetic_order": "none"}, "notes_on_the_results": {"notes": ["The free electrons' plasma energy is 4.23 eV (4.3 across c and 4.1 along c). The mean ε₁ first rises through zero at 0.94 eV, but with an ε₂ of 15 that is too damped to count as a plasmon. The lowest zero that is sharp, or has little loss, is the plasmon at 12.20 eV.", "Up to 8 eV, the mean ε₂ of the transitions between bands has local peaks of 22 at 1.4 eV and 6.1 at 5.4 eV. It is already over 1 at 0.3 eV, the lowest energy that is looked at, so no onset is given. A clear window, in which it stays under 1 just above the plasmon, is looked for only where the plasmon lies under 5 eV.", "Between 0.5 and 5 eV, a small sphere of it in water absorbs with its most prominent peak at 4.84 eV, where its cross-section for each volume is 101 μm² per μm³ and ε is −2.1 + 4.2i for the polarisation that absorbs most. The sphere's plasmon needs ε₁ near −3.5 and a small ε₂.", "From 2.07 eV to 2.55 eV, ε₁ is negative for one polarisation and positive for another, and that is the widest of several such stretches. But to count as hyperbolic it has to be larger in size than ε₂ in both, and no such range is 0.05 eV wide. Within that stretch it comes nearest at 2.28 eV, where ε is −1.9 + 14i across c and 1.8 + 14i along c.", "The remaining notes are on the crystal's structure and ground state.", "Another structure of this formula, one from Alexandria in space group P4/mmm too but with its atoms arranged differently, lies 15 meV per atom below the crystal."]}, "run_times": {"this_property": ["r²SCAN single point with independent-particle optics (4 atoms, 588 k-points, 294-point k-mesh for the optics, 61 bands, k·p interpolation between the k-points): 26 s on 4 vCPUs (Intel Xeon)."]}}